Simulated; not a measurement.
{"series": "adsorption of a growth species, as the crystal changes (reaction: GaCH₃(g) → GaCH₃*; face: (001)-β2(2×4); cover: none)", "what_changes": "the crystal", "about": "These values are gathered from the members' own records, and the series may have further members that aren't given here. A pair of members is compared in the methods that have both. The methods disagree on it if two put it in opposite orders, each by more than any stated margin, and it's otherwise too close to tell if one is within that margin. Signs are counted likewise. A percentage is null where the mean size is within the margin. Agreement between methods doesn't show that they're right.", "quantities": [{"quantity": "the adsorption energy, in eV", "methods_and_checks": ["Plane-wave PAW DFT on slabs in the DFT code, with no zero-point terms. A learned potential proposed the structures, r²SCAN+rVV10 converged them, and any other method is a single point on those. This sort of step hasn't been checked against measurements. Where 17 of our saddles' energies from the gas were set against experiments, mostly for small molecules on silicon and metals, r²SCAN+rVV10 was off by 0.38 eV on average (70% of their mean size), and too low in 16. On the same structures the error was 0.30 eV (55%) in rev-vdW-DF2, 0.28 eV (51%) in RPBE. RPBE has no dispersion term, so can put a state that dispersion binds, as it does a large adsorbed molecule, far too high. The methods' agreement is therefore also counted without it."], "members": [{"member": "GaAs", "note": "Its own record lists a doubt.", "r²SCAN+rVV10": -2.76, "HSE06-D3(BJ)": -2.83, "rev-vdW-DF2": -2.18, "RPBE": -1.49, "ωB97M-V": -2.65}, {"member": "InAs", "note": "Its own record lists a doubt. It opens a bond of the surface's as it binds.", "r²SCAN+rVV10": -2.81, "HSE06-D3(BJ)": -2.89, "rev-vdW-DF2": -2.19, "RPBE": -1.56}], "agreement": {"margin": 0.03, "all methods but RPBE": {"on_each_member's_sign": {"agree": 2, "disagree": 0}, "on_each_pair's_order": {"agree": 0, "disagree": 0, "too_close_to_tell": 1}}, "all methods": {"on_each_member's_sign": {"agree": 2, "disagree": 0}, "on_each_pair's_order": {"agree": 0, "disagree": 0, "too_close_to_tell": 1}}, "HSE06-D3(BJ) against r²SCAN+rVV10": {"on_each_member's_sign": {"agree": 2, "disagree": 0}, "on_each_pair's_order": {"agree": 1, "disagree": 0}, "mean_difference": -0.075, "mean_absolute_difference_as_percent_of_the_mean_size": 2.7, "mean_absolute_difference_in_changes_between_members_as_percent_of_their_mean_size": 20.0}, "rev-vdW-DF2 against r²SCAN+rVV10": {"on_each_member's_sign": {"agree": 2, "disagree": 0}, "on_each_pair's_order": {"agree": 0, "disagree": 0, "too_close_to_tell": 1}, "mean_difference": 0.6, "mean_absolute_difference_as_percent_of_the_mean_size": 21.5, "mean_absolute_difference_in_changes_between_members_as_percent_of_their_mean_size": 80.0}, "RPBE against r²SCAN+rVV10": {"on_each_member's_sign": {"agree": 2, "disagree": 0}, "on_each_pair's_order": {"agree": 1, "disagree": 0}, "mean_difference": 1.26, "mean_absolute_difference_as_percent_of_the_mean_size": 45.2, "mean_absolute_difference_in_changes_between_members_as_percent_of_their_mean_size": 40.0}}}]}